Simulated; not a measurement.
{"formula": "Hf3PN6", "space_group": "Cmc2_1", "property": "Seebeck coefficient against doping and temperature", "of": {"carriers": "electrons"}, "method": {"name": "Boltzmann equation at a constant relaxation time, on r²SCAN's bands with spin–orbit coupling", "program": "The DFT code and BoltzTraP2 26.3.1", "known_error": "In our tests on six undoped semimetals at 300 K, it had the wrong sign in four, and missed the measured coefficients by 9 to 177 μV/K. In later tests with the DFT code on ScAs and WSi₂, whose bands overlap by over 1 eV, it had the right signs, and missed their small coefficients by up to 7 μV/K. Our only test on a doped crystal whose bands overlap by over 0.1 eV in r²SCAN was Cu₃SbSe₄, which is really a semiconductor, and there it missed measured coefficients by up to 340 μV/K."}, "notes": ["Each mass is that of one parabolic band with as many electrons and the same conductivity or Seebeck coefficient. Those are of the electrons alone, and count the undoped crystal's own among them.", "While one sign of carrier conducts, the coefficient depends on how the relaxation time changes with energy, and not on its length. The second set of values has scattering in proportion to the density of states, which in doped crystals missed measurements by more, nearly always falling short, and sometimes had the wrong sign. Among undoped semimetals it had the measured sign in CoSi, NbP, NbAs, TaAs and ScAs, but on r²SCAN's bands not in Fe₂VAl.", "Doping only moves the Fermi level in the static crystal's bands, which is crude at 10²¹ per cm³. Phonon drag and polarons are left out, and whether the crystal can be so doped or so heated isn't calculated."], "caution": "Some of these results are doubtful; see the notes after them.", "structure": {"cell": {"a": 8.611, "b": 10.758, "c": 4.886}, "sites": [["Hf", "4a", 0, 0.1068, 0], ["Hf", "8b", 0.187, 0.392, 0.0475], ["P", "4a", 0, 0.3035, 0.5927], ["N", "4a", 0, 0.2891, 0.2629], ["N", "4a", 0, 0.4467, 0.7186], ["N", "8b", 0.1514, 0.2392, 0.7415], ["N", "8b", 0.1604, 0.0121, 0.2845]], "relaxed_in": "r²SCAN", "starting_structure": "a calculated one from the Alexandria database"}, "values": {"net_doping_per_cm3": [1e+18, 1e+19, 1e+20, 1e+21], "seebeck_coefficient_microvolt_per_K": {"300 K": [-1, -1, -1, 0], "600 K": [-2, -2, -2, 0], "900 K": [-3, -3, -3, 2]}, "seebeck_coefficient_with_scattering_by_density_of_states_microvolt_per_K": {"300 K": [-13, -13, -13, -3], "600 K": [-22, -22, -21, -6], "900 K": [-29, -28, -27, -8]}, "seebeck_coefficient_by_axis_microvolt_per_K": {"a": {"300 K": [77, 77, 79, 41], "600 K": [133, 133, 135, 117], "900 K": [177, 177, 179, 181]}, "b": {"300 K": [45, 45, 45, 30], "600 K": [76, 76, 77, 69], "900 K": [112, 112, 112, 107]}, "c": {"300 K": [-2, -2, -2, -1], "600 K": [-5, -5, -4, -1], "900 K": [-7, -7, -7, 0]}}, "conductivity_over_relaxation_time_1e18_per_ohm_m_s": {"300 K": [130, 130, 130, 140], "600 K": [130, 130, 130, 140], "900 K": [130, 130, 130, 130]}, "conductivity_over_relaxation_time_by_axis_1e18_per_ohm_m_s": {"a": {"300 K": [3.6, 3.5, 3.1, 1.1], "600 K": [4.3, 4.2, 3.8, 1.5], "900 K": [5.3, 5.2, 4.9, 2.2]}, "b": {"300 K": [4.2, 4.2, 3.9, 2.1], "600 K": [4.4, 4.4, 4.2, 2.3], "900 K": [4.7, 4.7, 4.5, 2.7]}, "c": {"300 K": [390, 390, 400, 410], "600 K": [390, 390, 390, 400], "900 K": [390, 390, 390, 400]}}, "undoped_seebeck_coefficient_microvolt_per_K": {"300 K": -1, "600 K": -2, "900 K": -3}, "undoped_seebeck_coefficient_with_scattering_by_density_of_states_microvolt_per_K": {"300 K": -13, "600 K": -22, "900 K": -29}, "undoped_seebeck_coefficient_by_axis_microvolt_per_K": {"a": {"300 K": 77, "600 K": 133, "900 K": 177}, "b": {"300 K": 45, "600 K": 76, "900 K": 112}, "c": {"300 K": -2, "600 K": -5, "900 K": -7}}, "undoped_conductivity_over_relaxation_time_1e18_per_ohm_m_s": {"300 K": 130, "600 K": 130, "900 K": 130}, "undoped_conductivity_over_relaxation_time_by_axis_1e18_per_ohm_m_s": {"a": {"300 K": 3.6, "600 K": 4.3, "900 K": 5.3}, "b": {"300 K": 4.2, "600 K": 4.4, "900 K": 4.7}, "c": {"300 K": 390, "600 K": 390, "900 K": 390}}, "undoped_carriers_of_each_sign_per_cm3": {"300 K": 4.1e+21, "600 K": 4.1e+21, "900 K": 4.1e+21}, "fermi_level_above_the_conduction_band_bottom_eV": {"300 K": [0.42, 0.42, 0.43, 0.55], "600 K": [0.42, 0.42, 0.43, 0.55], "900 K": [0.43, 0.44, 0.45, 0.56]}, "conductivity_mass_in_electron_masses": {"300 K": [2.0, 2.0, 2.0, 1.9], "600 K": [2.0, 2.0, 2.0, 2.0], "900 K": [2.0, 2.0, 2.0, 2.0]}, "seebeck_mass_in_electron_masses": {"300 K": [0.82, 0.82, 0.84, 0.49], "600 K": [0.75, 0.74, 0.73, 0.43], "900 K": [0.69, 0.69, 0.67, 0.39]}, "highest_power_factor_over_relaxation_time_1e10_W_per_m_K2_s": {"300 K": 0.025, "600 K": 0.071, "900 K": 0.15}, "doping_at_that_power_factor_per_cm3": {"300 K": 5e+20, "600 K": 1e+17, "900 K": 1e+17}, "seebeck_coefficient_at_that_power_factor_microvolt_per_K": {"300 K": -1, "600 K": -2, "900 K": -3}, "overlap_of_these_bands_eV": 1.17}, "ground_state": {"method": "r²SCAN", "program": "dft", "energy_above_hull_meV_per_atom": 74, "magnetic_order": "none"}, "notes_on_the_results": {"notes": ["The undoped crystal's own electrons and holes change the coefficient by 10 μV/K or more up to 10²¹ per cm³ at 300 K, up to 10²¹ at 600 K and up to 10²¹ at 900 K, and the second set's often at heavier doping and lower temperature too. Those values, of which some even have their sign reversed, hang on the overlap, and on giving electrons and holes the same relaxation time. r²SCAN can close a real gap. HSE06 gives these bands no gap.", "The bands have an overlap of 1.17 eV, against an overlap of 1.18 eV without spin–orbit coupling. A narrow gap or an overlap can change much with the method, and these results with it.", "Within 0.3 eV of their bottom, the conduction bands have minima at a point near k = (0.4, 0.33, 0.39) (4 valleys, in one spin–orbit branch) and at a point near k = (0.4, 0.33, 0.39) (2 valleys, in one spin–orbit branch, 0.02 eV higher). Here k is in the reciprocal axes of the conventional cell. Valleys with a barrier of under 15 meV between them count as one. Where the coupling parts the spins, a valley that is named for a point may lie beside it.", "BoltzTraP2 interpolated the bands from 789 k-points that symmetry leaves distinct, and misses further points in and around the overlap by about 2 meV.", "If the real crystal has a gap, even HSE06 may leave it too narrow or closed, since the structure was relaxed without one, which can move the bonds that set it.", "The undoped values hang on the overlap, and the coefficient above all on the assumption that electrons and holes have the same relaxation time.", "The values without an axis are for grains of all orientations side by side. It can conduct under 5% as well along a and along b as it does at best, so the coefficient there is of little use, and a few carriers of the other sign can set it.", "The highest power factor is sought among the dopings of 10¹⁷ to 10²¹ per cm³ that give the coefficient the carriers' own sign, and leave the Fermi level within 0.5 eV of the overlap. At 600 and 900 K it is still rising at one of those limits. At 300, 600 and 900 K its coefficient is under 100 μV/K in size, so the carriers' own conduction of heat would leave a poor thermoelectric."]}, "run_times": {"this_property": ["r²SCAN+SOC single point with band energies, 7 runs (20 atoms, 224 k-points): from 51 s (bands at 42 k-points) to 4.2 min (bands at 127 k-points) on 16 vCPUs, summing to 19 min.", "BoltzTraP2, band interpolation and Boltzmann transport (20 atoms, 20 bands, 789 irreducible k-points): 30 s on 4 vCPUs (AMD EPYC).", "BoltzTraP2, band interpolation and search for valleys (20 atoms, 20 bands, 789 irreducible k-points): 21 s on 4 vCPUs (AMD EPYC).", "Together these used 5.1 vCPU-hours."]}}